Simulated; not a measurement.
{"formula": "Bi4GeS7", "space_group": "P-3m1", "property": "phonon spectrum", "method": {"name": "harmonic phonons by finite displacements in r²SCAN+rVV10", "program": "Our DFT code for the forces and phonopy 4.13 for the interpolation, with our own scripts for the force constants and sums", "known_error": "In our tests of r²SCAN, 11 of 136 crystals with a measured structure had an imaginary mode, and in 7 crystals whose lowest mode was at 20i to 73i cm⁻¹, VASP's lay within 9 cm⁻¹ of it."}, "notes": ["The force constants are from frozen waves at 4 distinct wavevectors, on a superlattice that is at least 7 Å across.", "The LO–TO splitting is from Born charges and ε∞ found by perturbation theory in our DFT code with r²SCAN.", "The zone's boundary is listed only where a wave doubles the cell.", "The dispersion's lines are in the reciprocal axes of the conventional cell, and run from Γ up to the wave that doubles the primitive cell. A point with * is interpolated, which is least sure for the lowest branches, and can make a real mode imaginary. At ζ = 0 the longitudinal modes have their shift for that direction. On a superlattice under 10 Å across, a low mode with * can be off by half or more, as one was in our test of HfVGe.", "A negative frequency is an imaginary one.", "The vibrations are calculated without spin–orbit coupling, which can shift them with such heavy atoms.", "The remaining notes are on the crystal's structure and ground state.", "The ground state's two gaps alone don't show whether spin–orbit coupling has inverted the bands.", "Without spin–orbit coupling, the gap in r²SCAN+rVV10 of a compound of Pb, Bi or Po can be far wider than the real one, as it is in PbTe and Bi₂Te₃.", "With spin–orbit coupling a gap in r²SCAN+rVV10 is usually too narrow, unless the bands are inverted, so it needn't be nearer the real one than the gap without."], "caution": "Some of these results are doubtful; see the notes after them.", "structure": {"cell": {"a": 3.984, "c": 21.875}, "sites": [["Bi", "2d", "1/3", "2/3", 0.1546], ["Bi", "2d", "1/3", "2/3", 0.4142], ["Ge", "1a", 0, 0, 0], ["S", "1b", 0, 0, 0.5], ["S", "2c", 0, 0, 0.2208], ["S", "2d", "1/3", "2/3", 0.652], ["S", "2d", "1/3", "2/3", 0.9321]], "relaxed_in": "r²SCAN+rVV10", "starting_structure": "a calculated one, made by putting other elements into a structure from the Materials Project or the Crystallography Open Database and relaxing it with the learned potential PET-OMat"}, "values": {"has_imaginary_modes": true, "most_imaginary_frequency_cm-1": -83, "most_imaginary_at": "M", "highest_frequency_cm-1": 274, "optical_frequencies_at_gamma_cm-1": [-60, -60, 18, 18, 27, 32, 32, 41, 41, 58, 76, 76, 83, 119, 119, 136, 168, 168, 207, 207, 212, 212, 220, 221, 221, 223, 223, 252, 261, 262, 269, 270, 274], "frequencies_at_zone_boundary_cm-1": {"M": [-83, -70, 46, 50, 53, 54, 56, 56, 58, 61, 86, 88, 98, 109, 111, 118, 126, 135, 139, 148, 166, 173, 188, 191, 200, 206, 214, 217, 219, 223, 231, 233, 248, 250, 254, 258], "L": [-83, -70, 46, 50, 53, 54, 56, 56, 58, 61, 86, 88, 98, 109, 111, 119, 124, 136, 138, 150, 166, 174, 186, 191, 202, 207, 212, 214, 219, 226, 230, 233, 246, 252, 254, 258], "A": [-59, -59, 12, 12, 12, 12, 18, 19, 32, 32, 41, 41, 59, 76, 76, 82, 118, 118, 136, 168, 168, 205, 205, 215, 215, 219, 219, 224, 224, 252, 252, 261, 267, 268, 272, 273]}, "dispersion_cm-1": {"(ζ, 0, 0)": {"ζ = 0": [-60, 0, 0, 0, 15, 18, 27, 32, 32, 41, 41, 44, 58, 76, 83, 101, 119, 136, 168, 168, 201, 207, 207, 212, 220, 221, 221, 222, 223, 252, 261, 261, 262, 269, 270, 274], "ζ = 1/4*": [-35, 36, 42, 47, 48, 49, 50, 50, 59, 63, 77, 81, 89, 95, 121, 137, 161, 164, 168, 187, 190, 191, 192, 197, 201, 205, 206, 223, 230, 235, 242, 243, 250, 253, 262, 265], "ζ = 1/2": [-83, -70, 46, 50, 53, 54, 56, 56, 58, 61, 86, 88, 98, 109, 111, 118, 126, 135, 139, 148, 166, 173, 188, 191, 200, 206, 214, 217, 219, 223, 231, 233, 248, 250, 254, 258]}, "(ζ, ζ, 0)": {"ζ = 0": [-60, 0, 0, 0, 15, 18, 27, 32, 32, 41, 41, 44, 58, 76, 83, 101, 119, 136, 168, 168, 201, 207, 207, 212, 220, 221, 221, 222, 223, 252, 261, 261, 262, 269, 270, 274], "ζ = 1/3*": [30, 44, 44, 48, 48, 63, 65, 67, 67, 69, 69, 91, 100, 100, 105, 157, 157, 157, 170, 178, 178, 183, 184, 184, 197, 197, 200, 200, 204, 205, 210, 210, 231, 231, 232, 232], "ζ = 1/2": [-83, -70, 46, 50, 53, 54, 56, 56, 58, 61, 86, 88, 98, 109, 111, 118, 126, 135, 139, 148, 166, 173, 188, 191, 200, 206, 214, 217, 219, 223, 231, 233, 248, 250, 254, 258]}, "(0, 0, ζ)": {"ζ = 0": [-60, -60, 0, 0, 0, 18, 18, 27, 32, 32, 41, 41, 58, 76, 76, 83, 119, 119, 136, 168, 168, 207, 207, 212, 212, 221, 221, 223, 223, 252, 252, 261, 267, 269, 271, 274], "ζ = 1/4*": [-60, -60, 7, 7, 9, 16, 16, 25, 32, 32, 41, 41, 58, 76, 76, 82, 119, 119, 136, 168, 168, 206, 206, 214, 214, 220, 220, 224, 224, 252, 252, 261, 267, 269, 271, 273], "ζ = 1/2": [-59, -59, 12, 12, 12, 12, 18, 19, 32, 32, 41, 41, 59, 76, 76, 82, 118, 118, 136, 168, 168, 205, 205, 215, 215, 219, 219, 224, 224, 252, 252, 261, 267, 268, 272, 273]}}, "density_of_states": {"bin_width_cm-1": 20, "percent_of_modes": [0, 2, 18, 6, 7, 4, 4, 5, 7, 12, 10, 10, 9, 2], "percent_imaginary": 3.6}, "mean_frequency_cm-1": null, "zero_point_energy_meV_per_atom": null, "vibrational_entropy_J_per_K_mol_atoms": null, "isochoric_heat_capacity_J_per_K_mol_atoms": null}, "ground_state": {"method": "r²SCAN+rVV10", "program": "our DFT code", "energy_above_hull_meV_per_atom": 55, "magnetic_order": "none"}, "notes_on_the_results": {"notes": ["There are imaginary modes at 4 of the 4 wavevectors that were calculated. The lowest calculated mode is 83i cm⁻¹ at M. It has 53% of its kinetic energy on Ge and 44% on S. Ge moves furthest. So the crystal would distort at 0 K, unless zero-point motion prevents it. Heat can make such a structure stable, which harmonic phonons can't show.", "The optical frequencies at Γ are without the shift of the longitudinal modes, which takes none above the highest.", "The sums over the modes don't count as values, since they need every mode to be real. With every imaginary mode, which is 3.6% of all, taken as a real one of the same size, the sums over the zone give a mean frequency of 146 cm⁻¹, a zero-point energy of 27.1 meV per atom, and at 298 K an entropy of 38.9 and a heat capacity of 23.7 J/(K·mol of atoms)."]}, "run_times": {"this_property": ["Our DFT code, r²SCAN+rVV10 single point (12 atoms, 216 k-points): 20 s on 4 vCPUs (AMD EPYC).", "Our DFT code, r²SCAN+rVV10 single point, 46 runs: from 21 s (12 atoms, 216 k-points) to 59 s (24 atoms, 108 k-points) on 16 vCPUs (AMD EPYC), summing to 32 min.", "Our DFT code, r²SCAN DFPT permittivity and Born charges with their ground state (12 atoms, 144 k-points, further k-points of its own for the field's response): 46 s on 16 vCPUs (AMD EPYC).", "phonopy, phonon spectrum and thermal properties from given force constants (12 atoms): 4 s on 4 vCPUs (AMD EPYC).", "phonopy, phonon density of states from given force constants (12 atoms): 3 s on 4 vCPUs (AMD EPYC).", "phonopy, phonon dispersion from given force constants (12 atoms): 2 s on 4 vCPUs (AMD EPYC).", "Together these used 8.8 vCPU-hours."]}}